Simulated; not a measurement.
{"formula": "BaRhBi3", "space_group": "I4mm", "property": "relaxed structure and formation energy", "method": {"name": "r²SCAN+rVV10", "program": "dft"}, "notes": ["A learned potential took the relaxation's first steps, and DFT finished it. No distortion of lower symmetry was looked for, except any that an order of spins or orbitals brings, so the crystal may be unstable against one.", "The hull is built from a list of measured and predicted phases of these elements, in the same method. Most of those were relaxed by a learned potential and then loosely by DFT, which in a few left the potential's cell as it was.", "In our tests the cohesive energies of 22 transition metals missed by 0.4 eV per atom on average, and a compound carries its elements' errors in proportion.", "Without spin–orbit coupling, which lowers free atoms of Tl, Pb, Bi and Po, the cohesive energy is too high.", "The states at the Fermi level are averaged over about 0.1 eV.", "A label such as Bi1 counts that element's sites, in the structure's order.", "The formation energy is relative to bcc Ba, fcc Rh and rhombohedral Bi.", "Our list of phases has no other structure of this formula, so none was compared."], "structure": {"cell": {"a": 5.197, "c": 10.97}, "sites": [["Ba", "2a", 0, 0, 0], ["Rh", "2a", 0, 0, 0.327], ["Bi", "2a", 0, 0, 0.5704], ["Bi", "4b", 0, 0.5, 0.246]], "relaxed_in": "r²SCAN+rVV10", "before_relaxation": {"source": "a calculated one from the Alexandria database", "space_group": "I4mm", "cell": {"a": 5.196, "c": 11.499}, "sites": [["Ba", "2a", 0, 0, 0], ["Rh", "2a", 0, 0, 0.3285], ["Bi", "2a", 0, 0, 0.5632], ["Bi", "4b", 0, 0.5, 0.2446]]}}, "values": {"formation_energy_eV_per_atom": -0.519, "energy_above_hull_meV_per_atom": 71, "cohesive_energy_eV_per_atom": 3.66, "band_gap_eV": 0.0, "states_at_fermi_level_per_eV_per_atom": 0.61, "unenhanced_sommerfeld_coefficient_mJ_per_K2_per_mol_of_atoms": 1.44, "density_g_per_cm3": 9.72, "volume_Å3_per_atom": 29.63, "magnetic_order": "none", "formation_energy_with_spin_orbit_eV_per_atom": -0.487, "band_gap_with_spin_orbit_eV": 0.0, "states_at_fermi_level_with_spin_orbit_per_eV_per_atom": 0.67, "dimensions_of_bonding": 3, "is_polar": true, "nearest_neighbours_Å": {"Rh–Bi": 2.67, "Ba–Rh": 3.59}, "neighbours": {"Ba": "1 Rh at 3.59 Å and 12 Bi (8 at 3.75 and 4 at 3.81 Å)", "Rh": "5 Bi (1 at 2.67 and 4 at 2.75 Å) and 1 Ba at 3.59 Å", "Bi1": "1 Rh at 2.67 Å, 4 Bi at 3.23 Å and 4 Ba at 3.75 Å", "Bi2": "2 Rh at 2.75 Å (142° apart), 2 Bi at 3.23 Å and 4 Ba (2 at 3.75 and 2 at 3.81 Å) [4 more Bi at 3.67 Å]"}, "lowest_mixture_of_other_formulas": [{"formula": "RhBi2", "space_group": "P2_1/c", "share_of_atoms": 0.4, "formation_energy_eV_per_atom": -0.232, "structure_is_from": "the Materials Project"}, {"formula": "Ba2Bi3", "space_group": "Immm", "share_of_atoms": 0.333, "formation_energy_eV_per_atom": -0.952, "structure_is_from": "the Materials Project"}, {"formula": "BaRhBi2", "space_group": "Cmcm", "share_of_atoms": 0.267, "formation_energy_eV_per_atom": -0.675, "structure_is_from": "Alexandria"}], "energy_above_that_mixture_meV_per_atom": 71}, "notes_on_the_results": {"notes": ["The values with spin–orbit coupling rest on a further run, with no atom moved. All the others leave it out. In our tests on four compounds of Pb, formation energies lay 0.12 eV per atom below measured enthalpies on average without the coupling, and 0.03 below with it. The coupling's change in the states at the Fermi level is only rough, above all near a band's edge, since its tetrahedra aren't corrected for the bands' curvature.", "No lower state came from starting with parallel or opposed spins."], "on_the_method": {"known_error": "On compounds with a large volume per atom in our tests, it missed measured formation enthalpies by 0.06 eV per atom and volumes by 1.7% on average. Its competing phases and elements may have used any of our builds. Put on one zero, their energies agreed within 0.13 meV per atom in nine of ten, but about one magnetic run in fifty ended in another state."}}, "run_times": {"relaxation_and_ground_state": ["The learned potential PET-MAD, first guess at the structure, which DFT may not use (5 atoms): 12 s on 4 vCPUs (Intel Xeon).", "r²SCAN+rVV10 single point, 7 runs: from 11 s (5 atoms, 245 k-points, light settings) to 25 s (5 atoms, 600 k-points) on 4 vCPUs (Intel Xeon), summing to 1.9 min.", "r²SCAN+rVV10 single point, 2 runs (10 atoms, 128 k-points, spin-polarised, light settings): 11 s each on 16 vCPUs (Intel Xeon).", "r²SCAN+rVV10 relaxation (5 atoms, 245 k-points, 5 steps): 28 s on 4 vCPUs (Intel Xeon).", "r²SCAN+rVV10 relaxation (5 atoms, 600 k-points, 5 steps): 15 s on 16 vCPUs (Intel Xeon).", "r²SCAN+rVV10 single point with band energies (5 atoms, 288 k-points, bands at 153 k-points): 27 s on 4 vCPUs (Intel Xeon).", "r²SCAN+rVV10 single point with density of states (5 atoms, 147 k-points, 1,176-point k-mesh for the density of states): 21 s on 4 vCPUs (Intel Xeon).", "r²SCAN+rVV10+SOC single point with density of states (5 atoms, 147 k-points, 1,176-point k-mesh for the density of states): 24 s on 16 vCPUs (Intel Xeon).", "Together these used 30 vCPU-minutes."]}}